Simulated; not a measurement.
{"formula": "KP", "space_group": "P2_12_12_1", "property": "effective masses", "method": {"name": "r²SCAN+rVV10 without spin–orbit coupling or phonons, as the bare bands' conductivity masses, averaged over each edge's carriers at 300 K", "program": "The DFT code and BoltzTraP2 26.3.1", "known_error": "In our tests against HSE06 with spin–orbit coupling, r²SCAN's mean masses were 8% off for the electrons of 12 semiconductors and 13% off for the holes of nine, which were mostly too light."}, "notes": ["A carrier's mass is the harmonic mean over directions.", "The distance to the next band is the least at one k-point, among the states within 0.1 eV of the edge.", "The remaining notes are on the crystal's structure and ground state.", "The gap in r²SCAN+rVV10 is typically 20 to 30% too narrow, by our tests."], "caution": "The crystal's structure or ground state is in some doubt; see the notes after the results.", "values": {"electron_mass_mₑ": 0.63, "electron_masses_by_direction_mₑ": {"along a": 0.32, "along c": 0.79, "along b": 3.1}, "electron_density_of_states_mass_mₑ": 0.93, "effective_density_of_conduction_states_at_300_K_per_cm3": 2.2e+19, "conduction_bottom_at": "Γ", "distance_to_the_next_conduction_band_eV": 0.3, "hole_mass_mₑ": 1.2, "hole_masses_by_direction_mₑ": {"along a": 0.51, "along b": 3.7, "along c": 3.8}, "hole_density_of_states_mass_mₑ": 1.9, "effective_density_of_valence_states_at_300_K_per_cm3": 6.5e+19, "valence_top_at": "Γ", "distance_to_the_next_valence_band_eV": 0.0}, "structure": {"cell": {"a": 6.002, "b": 6.465, "c": 11.217}, "sites": [["K", "4a", 0.0995, 0.1185, 0.4146], ["K", "4a", 0.1697, 0.3409, 0.7782], ["P", "4a", 0.0932, 0.5796, 0.5278], ["P", "4a", 0.1705, 0.186, 0.1032]], "relaxed_in": "r²SCAN+rVV10", "starting_structure": "a measured one from the Crystallography Open Database"}, "ground_state": {"method": "r²SCAN+rVV10", "program": "dft", "energy_above_hull_meV_per_atom": 0, "magnetic_order": "none"}, "notes_on_the_results": {"notes": ["The remaining notes are on the crystal's structure and ground state.", "Only estimates put some other structures of this formula higher, so one may still be lower. They rest partly on stored DFT results in the DFT code's r²SCAN, shifted by a fit to the scale of the DFT code's r²SCAN+rVV10, and partly on a structure that a learned potential relaxed, and DFT didn't."]}, "run_times": {"this_property": ["r²SCAN+rVV10 single point with band energies, 6 runs (16 atoms, 24 k-points): from 7 s (bands at 30 k-points) to 33 s (bands at 320 k-points) on 16 vCPUs (AMD EPYC), summing to 2.4 min.", "BoltzTraP2, band interpolation and Boltzmann transport (16 atoms, 6 bands, 660 irreducible k-points): 12 s on 4 vCPUs (AMD EPYC).", "Together these used 38 vCPU-minutes."]}}